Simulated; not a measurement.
{"formula": "Cs3PuO4(OH)2·3H2O", "space_group": "C2/c", "property": "relaxed structure and formation energy", "method": {"name": "r²SCAN", "program": "dft", "known_error": "On compounds of Pa to Cm in our tests, with or without rVV10, it missed over 50 measured formation enthalpies by 0.07 to 0.08 eV per atom and 147 volumes by 2.2% on average."}, "notes": ["The values with spin–orbit coupling rest on a further run, with no atom moved and the spins started along c. All the others leave it out. With Pa to Cm we haven't tested the coupling's effect on the formation energy against measurement, and it can differ much between functionals and between programs.", "The hull is built from a list of measured and predicted phases of these elements, in the same method. Most of those were relaxed by a learned potential and then loosely by DFT, which in a few left the potential's cell as it was.", "In our tests the cohesive energies of Th to Cm missed by up to 1 eV per atom.", "The density takes Pu's mass number as 244.", "The formation energy leaves out zero-point energy, which matters with so much hydrogen.", "A label such as Cs1 counts that element's sites, in the structure's order.", "The formation energy is relative to bcc Cs, distorted δ-Pu (not its usual form, antiferromagnetic in r²SCAN, unlike the real metal), O₂ molecules and H₂ molecules.", "Our list of phases has no other structure of this formula, so none was compared.", "A partly filled 5f shell has several states in r²SCAN, and a calculation can end in one that is up to 0.1 eV per atom above the lowest, with another gap and another ranking of the magnetic orders.", "The moments on plutonium are the spins alone, without the orbital moment, which opposes the spin and is usually as large or larger. The real moments on plutonium, and their order, may be quite different, or they may vanish.", "Plutonium has no stable isotope, so this crystal is radioactive.", "With spin–orbit coupling a gap in r²SCAN is usually too narrow, so it needn't be nearer the real one than the gap without.", "r²SCAN can choose the wrong magnetic order, or give one to a crystal that really has none."], "caution": "Some of these results are doubtful; see the notes after them.", "structure": {"cell": {"a": 12.56, "b": 11.458, "c": 8.013, "beta": 92}, "sites": [["Cs", "4e", 0, 0.0645, 0.25], ["Cs", "8f", 0.1987, 0.4093, 0.4528], ["Pu", "4c", 0.25, 0.25, 0], ["O", "4e", 0, 0.5204, 0.25], ["O", "8f", 0.0714, 0.1832, 0.5829], ["O", "8f", 0.0782, 0.3424, -0.0067], ["O", "8f", 0.1869, 0.1237, 0.8844], ["O", "8f", 0.2223, 0.1805, 0.2032], ["H", "8f", 0.0137, 0.2419, 0.5644], ["H", "8f", 0.0304, 0.4263, 0.8382], ["H", "8f", 0.0594, 0.3843, 0.0929], ["H", "8f", 0.0971, 0.1875, 0.6986]], "relaxed_in": "r²SCAN", "before_relaxation": {"source": "a measured one from the Crystallography Open Database", "space_group": "C2/c", "cell": {"a": 12.538, "b": 11.498, "c": 8.02, "beta": 91.39}, "sites": [["Cs", "4e", 0, 0.0666, 0.25], ["Cs", "8f", 0.198, 0.4107, 0.4512], ["Pu", "4c", 0.25, 0.25, 0], ["O", "4e", 0, 0.5278, 0.25], ["O", "8f", 0.0727, 0.1808, 0.5833], ["O", "8f", 0.0789, 0.3382, 0.0003], ["O", "8f", 0.1871, 0.121, 0.8899], ["O", "8f", 0.2268, 0.1809, 0.2068], ["H", "8f", 0.023, 0.231, 0.572], ["H", "8f", 0.026, 0.426, 0.821], ["H", "8f", 0.072, 0.382, 0.078], ["H", "8f", 0.09, 0.185, 0.685]]}}, "values": {"formation_energy_eV_per_atom": -1.606, "energy_above_hull_meV_per_atom": 0, "cohesive_energy_eV_per_atom": 3.97, "band_gap_eV": 2.37, "gap_is_direct": true, "least_direct_gap_eV": 2.37, "density_g_per_cm3": 4.58, "volume_Å3_per_atom": 13.72, "magnetic_order": "ferromagnetic", "kind_of_order_is_decided_in_this_method": false, "net_moment_μB_per_formula_unit": 1.0, "formation_energy_with_spin_orbit_eV_per_atom": -1.629, "band_gap_with_spin_orbit_eV": 1.9, "dimensions_of_bonding": 3, "is_polar": false, "nearest_neighbours_Å": {"O–H": 0.97, "Pu–O": 1.86, "Cs–O": 3.07}, "neighbours": {"Cs1": "8 O at 3.10 to 3.34 Å [4 more O at 3.88 to 3.93 Å]", "Cs2": "11 O at 3.07 to 3.60 Å [1 more O at 4.01 Å]", "Pu": "6 O (2 at 1.86, 2 at 1.88 and 2 at 2.40 Å) [PuO₆ octahedron, uneven bonds]", "O1": "2 H at 1.00 Å (105° apart) and 4 Cs (2 at 3.19 and 2 at 3.60 Å, the nearest two 133° apart)", "O2": "2 H at 0.97 and 1.00 Å (109° apart) and 4 Cs (2 at 3.10, 1 at 3.24 and 1 at 3.28 Å)", "O3": "1 H at 0.97 Å, 1 Pu at 2.40 Å and 2 Cs at 3.24 and 3.60 Å", "O4": "1 Pu at 1.88 Å and 3 Cs (1 at 3.11, 1 at 3.13 and 1 at 3.34 Å)", "O5": "1 Pu at 1.86 Å and 4 Cs at 3.07 to 3.50 Å", "H1 and H2": "1 O at 1.00 Å, facing 1 O at 1.67 to 1.68 Å (O–H···O 172 to 177°)", "H3": "1 O at 0.97 Å, facing 1 O at 2.15 Å (O–H···O 160°)", "H4": "1 O at 0.97 Å, facing 1 O at 1.98 Å (O–H···O 149°)"}, "shortest_distances_of_other_pairs_Å": {"Cs–Cs": 3.94, "Cs–Pu": 3.97}, "lowest_mixture_of_other_formulas": [{"formula": "CsOH·3H2O", "space_group": "P2_1/c", "share_of_atoms": 0.457, "formation_energy_eV_per_atom": -1.189, "structure_is_from": "the Materials Project"}, {"formula": "Cs3PuO4(OH)2·H2O", "space_group": "P2_1/c", "share_of_atoms": 0.429, "formation_energy_eV_per_atom": -1.82, "structure_is_from": "the Materials Project"}, {"formula": "CsPuO4", "space_group": "P2_1/c", "share_of_atoms": 0.114, "formation_energy_eV_per_atom": -2.418, "structure_is_by_analogy": true}], "energy_above_that_mixture_meV_per_atom": -6}, "measured": ["Measured at an unlisted temperature: a = 12.538 Å, b = 11.498 Å, c = 8.020 Å and β = 91.39° (Grigoriev and Krot, Acta Crystallographica E, 2007; COD 2212782). The relaxed volume is 0.3% smaller. In the measured cell, the relaxed fractional coordinates put every atom but H within 0.09 Å of its measured place, and every H within 0.21 Å. A measured place of H is often rough, above all where it was found with X-rays, which hardly see H and put it too near the atom that it is bonded to.", "Measured: volume 13.76 Å³/atom (293 K, diffraction)."], "notes_on_the_results": {"notes": ["DFT reaches this structure both by itself and after a learned potential has taken the relaxation's first steps. No distortion of lower symmetry was looked for, except any that an order of spins or orbitals brings, so the crystal may be unstable against one.", "The lowest orders that were compared lie within 1 meV per magnetic atom of each other, so in this method the crystal would order only below about 10 K, if at all, unless other pairs of spins couple more strongly.", "The relaxed crystal is itself among the listed phases, one from the Materials Project, and the Materials Project or the COD lists a sample in its space group.", "The magnetic order is undecided, since the lowest states are too close to rank with confidence.", "The band gap is direct, at Γ. Both edges of the gap belong to the majority spin. The valence bands are as high at the zone-boundary point k = (1, 0, 0), to within 0.01 eV. r²SCAN puts the filled 5f levels of plutonium too high and the empty ones too low, so the real gap may be much wider than r²SCAN's, as it was by 1.5 to 2 eV in our tests of three dioxides. Here k is in the reciprocal axes of the conventional cell."]}, "run_times": {"relaxation_and_ground_state": ["The learned potential PET-OMat, first guess at the structure, which DFT may not use (42 atoms): 13 s on 4 vCPUs (Intel Xeon).", "r²SCAN single point, 19 runs (spin-polarised): from 21 s (42 atoms, 16 k-points, light settings) to 2.3 min (42 atoms, 80 k-points) on 16 vCPUs (AMD EPYC), summing to 23 min.", "r²SCAN single point (42 atoms, 16 k-points, light settings): 31 s on 4 vCPUs (AMD EPYC).", "r²SCAN relaxation, 2 runs (42 atoms, spin-polarised): 3.0 min (18 k-points, 10 steps) and 4.0 min (16 k-points, 11 steps) on 16 vCPUs (AMD EPYC).", "r²SCAN single point with band energies, 3 runs (42 atoms, spin-polarised): from 39 s (18 k-points, bands at 14 k-points) to 81 s (80 k-points, bands at 49 k-points) on 16 vCPUs (AMD EPYC), summing to 3.3 min.", "r²SCAN+SOC single point with band energies, 2 runs (42 atoms, 18 k-points): 5.3 min (bands at 14 k-points) and 37 min (with a search for the band edges over many further k-points) on 16 vCPUs (AMD EPYC).", "Together these used 20 vCPU-hours."]}}